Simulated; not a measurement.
{"formula": "Na3Sr2NpS6", "space_group": "C2/m", "property": "refractive index and optical absorption", "method": {"name": "r²SCAN+rVV10 by independent particles, moved to HSE06's gap, without excitons, local fields, phonons or spin–orbit coupling", "program": "dft", "known_error": "We have no test on magnets, and in our tests on 54 other crystals with direct gaps over 1.2 eV, it missed the refractive index measured below the gap by 3% on average."}, "notes": ["Spin–orbit coupling, which is left out, splits a partly filled f shell, and may change the gap and this spectrum markedly.", "The onsets share the error of HSE06's gap. We have no test on such magnets, and in our tests on four magnetic dioxides of actinides HSE06 missed the measured gap by 0.3 eV on average.", "The remaining notes are on the crystal's structure and ground state.", "A partly filled 5f shell has several states in r²SCAN, and a calculation can end in one that is up to 0.1 eV per atom above the lowest, with another gap and another ranking of the magnetic orders.", "The ground state's moments on neptunium are the spins alone, without the orbital moments that spin–orbit coupling brings. The real moments on neptunium, and their order, may be quite different, or they may vanish.", "r²SCAN puts the filled 5f levels of neptunium too high and the empty ones too low, so the real gap may be much wider than r²SCAN's.", "r²SCAN+rVV10 can choose the wrong magnetic order, or give one to a crystal that really has none."], "caution": "Some of these results are doubtful; see the notes after them.", "structure": {"cell": {"a": 7.156, "b": 12.411, "c": 6.963, "beta": 110.26}, "sites": [["Na", "2a", 0, 0, 0], ["Na", "4g", 0, 0.331, 0], ["Sr", "4h", 0, 0.1677, 0.5], ["Np", "2d", 0, 0.5, 0.5], ["S", "4i", 0.2801, 0, 0.73], ["S", "8j", 0.2311, 0.3492, 0.7395]], "relaxed_in": "r²SCAN+rVV10", "starting_structure": "a calculated one from the Alexandria database"}, "values": {"refractive_index_at_long_wavelengths": 2.23, "electronic_permittivity": 4.99, "refractive_index_at_589_nm": 2.45, "refractive_index_at_589_nm_by_polarisation": {"at 32° from c": 2.38, "along b": 2.42, "at 12° from a": 2.55}, "birefringence_at_long_wavelengths": 0.099, "birefringence_at_589_nm": 0.166, "abbe_number": null, "onset_of_direct_absorption_at_1_per_μm_eV": 1.99, "onset_above_band_gap_eV": 0.17, "onset_of_direct_absorption_at_10_per_μm_eV": 2.71, "direct_absorption_at_589_nm_per_μm": 0.47, "efficiency_of_an_ideal_solar_cell_0.5_μm_thick_by_direct_absorption_percent": 17.6}, "ground_state": {"method": "r²SCAN+rVV10", "program": "dft", "energy_above_hull_meV_per_atom": 38, "magnetic_order": "antiferromagnetic"}, "notes_on_the_results": {"notes": ["Every transition is moved up by 0.99 eV, which makes the least direct gap 1.82 eV, as in HSE06. That is also its band gap.", "The transition across r²SCAN+rVV10's least direct gap is forbidden or nearly so: its Kane energy 2|p|²/m is under 0.01 eV. The first transition at that point whose mean Kane energy is 1 eV or more lies 2.29 eV higher.", "Some polarisation reaches 1 per μm at 1.97 eV, and at 2.25 eV all of them do, a spread of 0.28 eV. The first polarisation lies along b and the last along b, 0° apart. In between, the strongest absorption falls back to 0.49 per μm, at 2.13 eV.", "Up to 9 eV, the mean ε₂, smoothed by 0.1 eV, has peaks of 2.8 at 2.9 eV, 4.1 at 4.2 eV and 4.3 at 6.3 eV.", "Light of 589 nm lies above the direct gap, so the index there is the real part of a complex one, which we haven't tested and which can change fast with the wavelength. The mean index rises by 0.2114 from 656 to 486 nm, for an Abbe number of 6.9, which doesn't count, since the crystal absorbs at or near those wavelengths.", "Sunlight (AM1.5G) offers 19.1 mA/cm² above the band gap of 1.82 eV, of which a film 500 nm thick on a mirror, with no reflection at its front, absorbs 12.7. With only the radiative loss of a perfect absorber with that gap, a film's efficiency would be 17.6%. That is as uncertain as the absorption near the edge.", "The shift exceeds the gap that it corrects, so the strength of the absorption near the edge is uncertain. Where that absorption is strong, the index is uncertain too, even at long wavelengths. In a magnet one shift for all transitions is crude, and those within an ion's own shell, which colour many such crystals, are missing. With Np, spin–orbit coupling could lower the edge by anything from almost nothing to about 1.2 eV, and no value from this spectrum is corrected for that. If p, d or f levels of Np form a band edge, spin–orbit coupling mixes them, which can brighten a weak or forbidden transition, though not one that parity forbids, and can shrink the spread between polarisations. r²SCAN+rVV10 misplaces the f levels of Np, so the transitions from or to them are unreliable."]}, "run_times": {"this_property": ["HSE06 single point with band energies (24 atoms, 12 k-points, bands at 4 k-points, spin-polarised): 15 min on 16 vCPUs (Intel Xeon).", "HSE06 single point with band energies (24 atoms, 12 k-points, bands at 4 k-points, spin-polarised): 17 min on 32 vCPUs (Intel Xeon).", "PBEsol+U single point, 2 runs (24 atoms, 9 k-points, spin-polarised): 24 to 69 s each on 4 vCPUs (Intel Xeon).", "PBEsol+U search for the lowest filling of the orbitals (24 atoms, 9 k-points, spin-polarised, light settings): 9.3 min on 4 vCPUs (Intel Xeon).", "r²SCAN+rVV10 single point with independent-particle optics, 2 runs (24 atoms, 80 k-points, spin-polarised): 6.1 min (1 k-point for the optics, 80 empty bands) and 93 min (151 empty bands, k·p interpolation between the k-points) on 16 vCPUs (Intel Xeon).", "Together these used 40 vCPU-hours."]}}